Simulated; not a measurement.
{"formula": "Sr4MnN4", "space_group": "Pnma", "property": "effective masses", "method": {"name": "r²SCAN without spin–orbit coupling or phonons, as the bare bands' conductivity masses, averaged over each edge's carriers at 300 K", "program": "The DFT code and BoltzTraP2 26.3.1"}, "notes": ["A carrier's mass is the harmonic mean over directions.", "The distance to the next band is the least at one k-point, among the states within 0.1 eV of the edge.", "The masses are averaged over magnetic domains.", "The moments are held in their order, which a real crystal may have lost at 300 K. Another order, even of nearly the same energy, can halve or double a heavy mass.", "Values are capped at 50 mₑ. A heavier mass is only rough, and the interpolation's noise can make it far too light.", "The remaining notes are on the crystal's structure and ground state.", "r²SCAN can choose the wrong magnetic order, or give one to a crystal that really has none."], "caution": "Some of these results are doubtful; see the notes after them.", "values": {"electron_mass_mₑ": 8.1, "electron_masses_by_direction_mₑ": {"along b": 3.8, "along a": 11, "along c": "over 50"}, "electron_density_of_states_mass_mₑ": 8.7, "effective_density_of_conduction_states_at_300_K_per_cm3": 6.4e+20, "distance_to_the_next_conduction_band_of_its_spin_eV": 0.0, "hole_mass_mₑ": 25, "hole_masses_by_direction_mₑ": {"along c": 17, "along b": 22, "along a": "over 50"}, "hole_density_of_states_mass_mₑ": 14, "effective_density_of_valence_states_at_300_K_per_cm3": 1.3e+21, "distance_to_the_next_valence_band_of_its_spin_eV": 0.0}, "structure": {"cell": {"a": 11.647, "b": 5.239, "c": 11.47}, "sites": [["Sr", "4c", 0.0558, 0.25, 0.1118], ["Sr", "4c", 0.2292, 0.25, 0.4763], ["Sr", "4c", 0.3614, 0.25, 0.1627], ["Sr", "4c", 0.4082, 0.25, 0.8196], ["Mn", "4c", 0.1349, 0.25, 0.8524], ["N", "4c", 0.0687, 0.25, 0.335], ["N", "4c", 0.1812, 0.25, 0.7133], ["N", "4c", 0.2328, 0.25, 0.9722], ["N", "4c", 0.4968, 0.25, 0.609]], "relaxed_in": "r²SCAN", "starting_structure": "a calculated one from the Materials Project"}, "ground_state": {"method": "r²SCAN", "program": "dft", "energy_above_hull_meV_per_atom": 46, "magnetic_order": "antiferromagnetic"}, "notes_on_the_results": {"notes": ["Electrons: 3.75 mₑ along b, 10.9 along a and 84 along c, with a harmonic mean of 8.10. Their density-of-states mass, with all bands and valleys, is 8.68 mₑ. At the edge's own wavevector, the next band of its spin lies 0.01 eV higher. Among the states within 0.1 eV of the edge, that vertical distance falls to zero.", "Holes: 17.1 mₑ along c, 22.2 along b and 63 along a, with a harmonic mean of 25.1. Their density-of-states mass, with all bands and valleys, is 13.8 mₑ. At the edge's own wavevector, the next band of its spin lies 0.02 eV lower. Among the states within 0.1 eV of the edge, that vertical distance falls to zero.", "The gap of these bands, 0.73 eV, is well under HSE06's, 1.86, but HSE06 can overstate the gaps of such compounds, so either may be the nearer.", "The magnetic cell is twice as large as the crystal's primitive cell. That folds the bands, so the next band can be the same one, brought from another wavevector.", "The remaining notes are on the crystal's structure and ground state.", "Learned potentials relaxed some other structures of this formula and put them higher, and DFT didn't calculate them, so one may still be lower.", "Without a U, the gap in r²SCAN of a compound with moments on an open d shell can be several times too narrow."], "on_the_method": {"known_error": "We have no test on magnets or on bands as narrow as its electrons' and holes', whose masses depend strongly on the functional, and whose real carriers often hop as small polarons."}}, "run_times": {"this_property": ["r²SCAN single point with band energies, 8 runs (72 atoms, 36 k-points, spin-polarised): from 68 s (bands at 1 k-point) to 9.7 min (bands at 160 k-points) on 16 vCPUs (AMD EPYC), summing to 50 min.", "BoltzTraP2, band interpolation and Boltzmann transport (72 atoms, 30 bands, 173 irreducible k-points): 5 s on 4 vCPUs (AMD EPYC).", "Together these used 13 vCPU-hours."]}}